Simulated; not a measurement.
{"formula": "C14H10O2N4", "space_group": "P-1", "property": "Bader charges", "method": {"name": "r²SCAN+rVV10, with Bader's analysis of the density", "program": "our DFT code", "known_error": "In our tests on over 100 crystals, our DFT code's and VASP's mean charges of an element differed by 0.01 e in the median, and by about 0.3 e at most, in perchlorates, where our DFT code's match a calculation with all the electrons."}, "notes": ["Sites are numbered by element in the order of the structure's list, and are given only where an element's atoms differ by 0.05 e or more.", "A Bader charge is not an oxidation state: in a salt it's usually smaller, and in an alloy it also counts how the atoms share the space.", "Our own script averages the atoms' charges, and gives any maximum of the density on a bond between two like atoms of a non-metal or metalloid to those atoms.", "The remaining notes are on the crystal's structure and ground state.", "In a crystal of molecules, the gap in r²SCAN+rVV10 was typically 35 to 45% narrower than by G₀W₀ in our tests."], "values": {"mean_charges_e": {"C": 0.48, "H": 0.09, "O": -1.19, "N": -1.29}, "charges_of_unlike_sites_e": {"C1": -0.01, "C2": 0.01, "C3": 0.45, "C4": 0.54, "C5": 1.18, "C6": 0.53, "C7": 0.62, "H1": 0.1, "H2": 0.1, "H3": 0.07, "H4": 0.12, "H5": 0.05}, "mean_basin_volumes_Å3": {"C": 9.3, "H": 6.3, "O": 13.9, "N": 14.8}}, "structure": {"cell": {"a": 5.83, "b": 6.36, "c": 8.048, "alpha": 72.55, "beta": 88.55, "gamma": 81.89}, "sites": [["C", "2i", 0.0614, 0.2765, 0.0959], ["C", "2i", 0.136, 0.6593, 0.0102], ["C", "2i", 0.1946, 0.4373, 0.1044], ["C", "2i", 0.1916, 0.2416, 0.6277], ["C", "2i", 0.3897, 0.309, 0.377], ["C", "2i", 0.398, 0.1864, 0.7218], ["C", "2i", 0.3987, 0.7484, 0.5298], ["H", "2i", 0.0249, 0.2395, 0.6907], ["H", "2i", 0.1127, 0.1048, 0.1729], ["H", "2i", 0.2455, 0.7792, 0.02], ["H", "2i", 0.2342, 0.7406, 0.5964], ["H", "2i", 0.3994, 0.1408, 0.863], ["O", "2i", 0.401, 0.3768, 0.2012], ["N", "2i", 0.1874, 0.3031, 0.4534], ["N", "2i", 0.3968, 0.809, 0.3574]], "relaxed_in": "r²SCAN+rVV10", "starting_structure": "a measured one from the Crystallography Open Database"}, "ground_state": {"method": "r²SCAN+rVV10", "program": "our DFT code", "energy_above_hull_meV_per_atom": 297, "magnetic_order": "none"}, "notes_on_the_results": {"notes": ["The remaining notes are on the crystal's structure and ground state.", "Its volume ends 7% smaller than in the measured structure from which it began. The calculation leaves out thermal and zero-point expansion."]}, "run_times": {"this_property": ["Our DFT code, r²SCAN+rVV10 single point with Bader charges (30 atoms, 144 k-points): 20 s on 16 vCPUs (Intel Xeon)."]}}